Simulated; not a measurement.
{"formula": "Ca3NiPt8", "space_group": "R-3m", "property": "plasma frequency and Fermi velocity", "method": {"name": "r²SCAN", "program": "The DFT code and BoltzTraP2 26.3.1", "known_error": "In our tests on 28 metals, its plasma frequencies missed the measured ones by 13% in the median and were mostly too high, most of all in the magnets Fe and FeSn, at 1.7 and 2.6 times the measured."}, "notes": ["BoltzTraP2 interpolated the bands from 728 irreducible k-points. The sums over the Fermi surface are at 300 K, without spin–orbit coupling. The plasma frequency is Drude's, unscreened. All electrons are taken to have one mean free path λ, which isn't calculated. Correlations that make electrons heavier are left out."], "values": {"plasma_frequency_eV": 3.6, "rms_fermi_velocity_1e5_m_per_s": 3.94, "resistivity_times_mean_free_path_1e-16_ohm_m2": 16.8, "lowest_plasma_frequency_eV": 2.3, "highest_plasma_frequency_eV": 4.1, "resistivity_times_mean_free_path_along_best_axis_1e-16_ohm_m2": 13.4, "resistivity_times_mean_free_path_along_worst_axis_1e-16_ohm_m2": 34.2}, "structure": {"cell": {"a": 5.374, "c": 25.694}, "sites": [["Ca", "3a", 0, 0, 0], ["Ca", "6c", 0, 0, 0.1412], ["Ni", "3b", 0, 0, 0.5], ["Pt", "6c", 0, 0, 0.3321], ["Pt", "18h", 0.1664, 0.8336, 0.2461]], "relaxed_in": "r²SCAN", "starting_structure": "a calculated one from the Open Quantum Materials Database"}, "ground_state": {"method": "r²SCAN", "program": "dft", "energy_above_hull_meV_per_atom": 53, "magnetic_order": "none"}, "notes_on_the_results": {"notes": ["The plasma frequency is 4.10 eV in the ab plane and 2.30 along c, with a root mean square of 3.60. On their own k-mesh, these sums have 0.57 states per eV and atom at the Fermi level.", "The resistivity times λ is 13.4 × 10⁻¹⁶ Ω m² in the ab plane and 34.2 along c, with a harmonic mean of 16.8."]}, "run_times": {"this_property": ["r²SCAN single point with band energies (12 atoms, 242 k-points, bands at 48 k-points): 21 s on 4 vCPUs (AMD EPYC).", "r²SCAN single point with band energies, 6 runs (12 atoms, 242 k-points): from 14 s (bands at 132 k-points) to 47 s (bands at 728 k-points) on 16 vCPUs (AMD EPYC), summing to 2.5 min.", "BoltzTraP2, band interpolation and Boltzmann transport, 4 runs (12 atoms): from 4 s (7 bands, 48 irreducible k-points) to 7 s (8 bands, 728 irreducible k-points) on 4 vCPUs (Intel Xeon), summing to 23 s.", "Together these used 42 vCPU-minutes."]}}